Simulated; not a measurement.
{"formula": "YbSe4Br6", "space_group": "P-1", "property": "magnetic ground state among collinear orders", "method": {"name": "r²SCAN+rVV10", "program": "dft", "known_error": "On compounds of Ce, Yb and the actinides in our tests, it told rightly whether a magnet has a net moment or is an antiferromagnet in 29 of 41, and gave moments to 30 of 43 that have no magnetic order. Its competing phases and elements may have used any of our builds. Put on one zero, their energies agreed within 0.13 meV per atom in nine of ten, but about one magnetic run in fifty ended in another state."}, "notes": ["The moments are spins alone, and a site's is that within a sphere whose radius is about 0.4 of its atom's shortest bond.", "A label such as Se1 counts that element's sites, in the structure's order.", "The values with spin–orbit coupling rest on a further run, with no atom moved and the spins started along c. All the others leave it out.", "The polarisation is averaged over about 0.1 eV, and is negative since it favours the spin of the negative moments.", "r²SCAN binds trivalent Yb too weakly, by about 0.6 eV for each Yb atom beyond its usual error, and divalent YbCl₂ by 0.4, in our tests against measurement. It also puts Yb's filled 4f levels too high, which narrows the gap of a compound of divalent Yb or closes it.", "r²SCAN+rVV10 can give a metal moments that are too large, or that the real one lacks, and can choose the wrong order."], "caution": "Some of these results are doubtful; see the notes after them.", "values": {"magnetic_order": "ferrimagnetic", "kind_of_order_is_decided_in_this_method": false, "net_moment_μB_per_formula_unit": 0.0, "site_moments_μB": {"Yb": 0.63, "Se1": -0.12, "Br1": -0.08, "Br3": -0.04}, "spin_polarisation_at_fermi_level_percent": -100, "whole_band_gap_of_the_insulating_spin_eV": 0.95, "with_spin_orbit": {"sizes_of_spin_moments_μB": {"Yb": 0.55}, "net_spin_moment_μB_per_formula_unit": 0.1}, "without_it_on_the_same_k_points": {"sizes_of_spin_moments_μB": {"Yb": 0.63}, "net_spin_moment_μB_per_formula_unit": 0.0}, "list_of_orders": [{"order": "parallel spins on Yb", "energy_meV_per_magnetic_atom": 0}, {"order": "spins opposed in all of the Yb–Yb pairs at 6.92 Å, none at 7.00 Å and all at 7.03 Å", "energy_meV_per_magnetic_atom": 2.6}, {"order": "spins opposed in all of the Yb–Yb pairs at 6.92 Å, all at 7.00 Å and none at 7.03 Å", "energy_meV_per_magnetic_atom": 4.2}, {"order": "spins opposed in none of the Yb–Yb pairs at 6.92 Å, all at 7.00 Å and all at 7.03 Å", "energy_meV_per_magnetic_atom": 6.6}]}, "structure": {"cell": {"a": 6.921, "b": 7.005, "c": 8.433, "alpha": 82.32, "beta": 53.41, "gamma": 88.8}, "sites": [["Yb", "1a", 0, 0, 0], ["Se", "2i", 0.0708, 0.5353, 0.6536], ["Se", "2i", 0.2468, 0.6337, 0.308], ["Br", "2i", 0.158, 0.1246, 0.2087], ["Br", "2i", 0.2647, 0.681, 0.9252], ["Br", "2i", 0.3827, 0.2151, 0.6337]], "relaxed_in": "r²SCAN+rVV10", "starting_structure": "a calculated one from the Alexandria database"}, "ground_state": {"method": "r²SCAN+rVV10", "program": "dft", "energy_above_hull_meV_per_atom": 47}, "notes_on_the_results": {"notes": ["By their coarse meshes of k-points, the list's energies can be several meV off.", "The crystal's relaxation moved far from the starting structure.", "The magnetic order is undecided, since the lowest states are too close to rank with confidence. The values are for one of them. The sites' moments are cancelled by an opposed spin that is spread over the other atoms and between them.", "This is the lowest state found from 14 collinear starts. The list's distances and energies, per Yb, are from rougher runs with fewer k-points, on the structure relaxed from parallel spins. With the full k-points, and relaxed only where that promised a gain, the best other state whose large spins aren't parallel lies 2.5 meV per Yb higher. The list leaves out further states, from +20 up.", "The ground state's Fermi level lies about 0.2 eV above a gap of about 0.4 eV, with 1 electron between them for every 11 atoms. It is a half-metal, with its gap in the spin of the positive moments.", "With an open 4f shell on Yb, the crystal may really have a gap: in our tests r²SCAN left none in NaYbS₂, to which HSE06 gave 2.2 eV."]}}